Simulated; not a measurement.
{"formula": "TiNiPdAu", "space_group": "I-4m2", "property": "orbital make-up of the electronic states", "method": {"name": "r²SCAN, with Löwdin's projections of the states", "program": "our DFT code", "known_error": "In our tests on 61 crystals, our DFT code and VASP agreed within 0.05 eV on a centre and 1 point on a share nine times in ten, but another choice of orbitals often changes a share by 10 to 60% of itself, and typically moves a centre by 0.1 eV, or by 0.3 for an early metal's d and 0.7 for a metal's p."}, "notes": ["Our DFT code projects the states on free atoms' orbitals, made orthogonal by Löwdin's method, and our own script averages over energy, so counts and shares are approximate.", "A shell's centre is the mean energy of the middle 80% of its filled states, over all its element's atoms, and its marks are the means around their 10% and 90% points. Its count includes its share of the bonds, so a formally empty shell has one too.", "Energies are from the Fermi level, and states are counted down to −12 eV, or −17 for Ti 3d. A shell may have gaps between its marks, so its centre is a mean and needn't be a level. Weight in a distant band can pull a mark far out, and the centre too.", "Densities of states are of both spins, and are converged to about 5%, except beside narrow peaks and in dips. Those at the Fermi level are averaged over about 0.1 eV, so beside a steep edge they take in its tail.", "The rest of the states lies in shells that aren't named, such as most elements' outer s, or in no orbital, as between the atoms. Most metals' empty p shells aren't projected on, so their neighbours' counts and shares take in part of that weight.", "These states are calculated without spin–orbit coupling, which would split Au 5d."], "values": {"filled_shells": {"Ti 3d": {"electrons_per_atom": 2.8, "centre_eV": -2.39, "lower_mark_eV": -6.0, "upper_mark_eV": -0.4}, "Ni 3d": {"electrons_per_atom": 8.9, "centre_eV": -1.6, "lower_mark_eV": -3.3, "upper_mark_eV": -0.9}, "Pd 4d": {"electrons_per_atom": 9.3, "centre_eV": -3.57, "lower_mark_eV": -5.9, "upper_mark_eV": -1.7}, "Au 5d": {"electrons_per_atom": 9.6, "centre_eV": -5.44, "lower_mark_eV": -6.4, "upper_mark_eV": -2.6}}, "states_at_the_fermi_level_per_eV_per_atom": 0.37, "mean_states_per_eV_per_atom_in_ranges_from_the_fermi_level": {"−1.5 to 0 eV": 1.32, "−0.3 to 0 eV": 0.4, "0 to 0.3 eV": 0.36, "0 to 1.5 eV": 0.97}, "shares_at_the_fermi_level_percent": {"Ti 3d": 48, "Ni 3d": 16, "Pd 4d": 7, "Au 5d": 5, "the rest": 23}, "states_at_the_fermi_level_per_eV_per_atom_of_its_element": {"Ti 3d": 0.72, "Ni 3d": 0.25, "Pd 4d": 0.098, "Au 5d": 0.081}}, "structure": {"cell": {"a": 3.86, "c": 7.71}, "sites": [["Ti", "2a", 0, 0, 0], ["Ni", "2c", 0, 0.5, 0.25], ["Pd", "2d", 0, 0.5, 0.75], ["Au", "2b", 0, 0, 0.5]], "relaxed_in": "r²SCAN", "starting_structure": "a calculated one from the Alexandria database"}, "ground_state": {"method": "r²SCAN", "program": "our DFT code", "energy_above_hull_meV_per_atom": 54, "magnetic_order": "none"}, "notes_on_the_results": {"notes": ["Within 1.5 eV of the Fermi level the density of states, per eV and atom and averaged over about 0.1 eV, is highest (2.75) at −1.15 eV. It stays above half of that from −1.98 to −0.88 eV, which reaches beyond those 1.5 eV. Within 1.5 eV of the Fermi level it is lowest (0.37) at +0.20 eV."]}, "run_times": {"this_property": ["Our DFT code, r²SCAN single point with density of states (4 atoms, 10×10×10 k-mesh, 19×19×19 k-mesh for the density of states): 42 s on 4 vCPUs (AMD EPYC)."]}}